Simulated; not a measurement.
{"series": "Exchange of hydroxide, oxide or water for HF, to give Te(VI) with n × fluoride, at a net charge of −1", "what_changes": "the number of ligands, n", "about": "These values are gathered from the members' own records, and the series may have further members that aren't given here. A pair of members is compared in the methods that have both. The methods disagree on it if two put it in opposite orders, each by more than any stated margin, and it's otherwise too close to tell if one is within that margin. Signs are counted likewise. A percentage is null where the mean size is within the margin. Agreement between methods doesn't show that they're right.", "quantities": [{"quantity": "log₁₀ K of exchange, with 12 outer waters", "methods_and_checks": ["Single points in def2-TZVPD and SMD water, with any CCSD(T) in a local approximation (DLPNO) and near its basis limit, on B3LYP-D4's structures and vibrations of the lowest forms that a learned potential proposed, at 25 °C. Any CCSD(T) has ωB97M-V's outer waters. All methods share their arrangements, which scatter by about 6 kJ/mol a solute, so small differences between members may be chance. We found too few measured constants of this sort to check it. As a rough guide, this is the check of our binding constants. Against 553 binding constants that were measured, or follow from measured constants, ωB97M-V's values with 12 outer waters were 2.5 powers of ten off on average (50% of their mean size), with a mean error of +1.8."], "members": [{"member": "n = 1", "note": "[TeO(OH)₅]⁻ + HF ⇌ [TeOF(OH)₄]⁻ + H₂O.", "ωB97M-V": 1.7, "PBE0-D3(BJ)": 2.0, "r²SCAN-D4": 0.7, "CCSD(T)": 1.3}, {"member": "n = 2", "note": "[TeOF(OH)₄]⁻ + HF ⇌ [TeOF₂(OH)₃]⁻ + H₂O.", "ωB97M-V": -0.2, "PBE0-D3(BJ)": -2.0, "r²SCAN-D4": -2.0, "CCSD(T)": -1.0}, {"member": "n = 3", "note": "[TeOF₂(OH)₃]⁻ + HF ⇌ [TeOF₃(OH)₂]⁻ + H₂O.", "ωB97M-V": 2.5, "PBE0-D3(BJ)": 2.3, "r²SCAN-D4": 2.4, "CCSD(T)": 2.2}, {"member": "n = 4", "note": "[TeOF₃(OH)₂]⁻ + HF ⇌ [TeOF₄(OH)]⁻ + H₂O.", "ωB97M-V": -1.3, "PBE0-D3(BJ)": -1.6, "r²SCAN-D4": -2.6, "CCSD(T)": -1.4}, {"member": "n = 5", "note": "[TeOF₄(OH)]⁻ + HF ⇌ [TeOF₅]⁻ + H₂O.", "ωB97M-V": -3.9, "PBE0-D3(BJ)": -4.8, "r²SCAN-D4": -5.1, "CCSD(T)": -4.3}], "agreement": {"margin": 0.5, "all methods": {"on_each_member's_sign": {"agree": 4, "disagree": 0, "too_close_to_tell": 1}, "on_each_pair's_order": {"agree": 8, "disagree": 0, "too_close_to_tell": 2}}, "PBE0-D3(BJ) against ωB97M-V": {"on_each_member's_sign": {"agree": 4, "disagree": 0, "too_close_to_tell": 1}, "on_each_pair's_order": {"agree": 8, "disagree": 0, "too_close_to_tell": 2}, "mean_difference": -0.58, "mean_absolute_difference_as_percent_of_the_mean_size": 36.5, "mean_absolute_difference_in_changes_between_members_as_percent_of_their_mean_size": 31.0}, "r²SCAN-D4 against ωB97M-V": {"on_each_member's_sign": {"agree": 4, "disagree": 0, "too_close_to_tell": 1}, "on_each_pair's_order": {"agree": 10, "disagree": 0}, "mean_difference": -1.08, "mean_absolute_difference_as_percent_of_the_mean_size": 56.2, "mean_absolute_difference_in_changes_between_members_as_percent_of_their_mean_size": 23.4}, "CCSD(T) against ωB97M-V": {"on_each_member's_sign": {"agree": 4, "disagree": 0, "too_close_to_tell": 1}, "on_each_pair's_order": {"agree": 9, "disagree": 0, "too_close_to_tell": 1}, "mean_difference": -0.4, "mean_absolute_difference_as_percent_of_the_mean_size": 20.8, "mean_absolute_difference_in_changes_between_members_as_percent_of_their_mean_size": 9.5}}}, {"quantity": "log₁₀ K of exchange, with no outer waters", "methods_and_checks": ["Single points in def2-TZVPD and SMD water, with any CCSD(T) in a local approximation (DLPNO) and near its basis limit, on B3LYP-D4's structures and vibrations of the lowest forms that a learned potential proposed, at 25 °C. Each species' form was chosen by ωB97M-V, allowing for outer waters, and so needn't be its lowest without them, or in another method. We found too few measured constants of this sort to check it. As a rough guide, this is the check of our binding constants. Against 553 binding constants that were measured, or follow from measured constants, ωB97M-V's values with no outer waters were 9.3 powers of ten off on average (185% of their mean size), with a mean error of +9.3."], "members": [{"member": "n = 1", "note": "[TeO(OH)₅]⁻ + HF ⇌ [TeOF(OH)₄]⁻ + H₂O.", "ωB97M-V": 7.3, "PBE0-D3(BJ)": 7.0, "r²SCAN-D4": 7.8, "LC-ωPBE-D3(BJ)": 7.5, "CCSD(T)": 6.9}, {"member": "n = 2", "note": "[TeOF(OH)₄]⁻ + HF ⇌ [TeOF₂(OH)₃]⁻ + H₂O.", "ωB97M-V": 4.9, "PBE0-D3(BJ)": 4.7, "r²SCAN-D4": 5.3, "LC-ωPBE-D3(BJ)": 5.1, "CCSD(T)": 4.1}, {"member": "n = 3", "note": "[TeOF₂(OH)₃]⁻ + HF ⇌ [TeOF₃(OH)₂]⁻ + H₂O.", "ωB97M-V": 4.0, "PBE0-D3(BJ)": 3.9, "r²SCAN-D4": 4.7, "LC-ωPBE-D3(BJ)": 4.1, "CCSD(T)": 3.7}, {"member": "n = 4", "note": "[TeOF₃(OH)₂]⁻ + HF ⇌ [TeOF₄(OH)]⁻ + H₂O.", "ωB97M-V": 3.3, "PBE0-D3(BJ)": 3.0, "r²SCAN-D4": 3.8, "LC-ωPBE-D3(BJ)": 3.4, "CCSD(T)": 3.2}, {"member": "n = 5", "note": "[TeOF₄(OH)]⁻ + HF ⇌ [TeOF₅]⁻ + H₂O.", "ωB97M-V": 1.1, "PBE0-D3(BJ)": 1.0, "r²SCAN-D4": 1.8, "LC-ωPBE-D3(BJ)": 1.3, "CCSD(T)": 0.7}, {"member": "n = 6", "note": "[TeOF₅]⁻ + HF ⇌ [TeF₆(OH)]⁻.", "ωB97M-V": -10.6, "PBE0-D3(BJ)": -11.9, "r²SCAN-D4": -9.4, "LC-ωPBE-D3(BJ)": -11.2, "CCSD(T)": -13.8}], "agreement": {"margin": 0.5, "all methods": {"on_each_member's_sign": {"agree": 6, "disagree": 0}, "on_each_pair's_order": {"agree": 13, "disagree": 0, "too_close_to_tell": 2}}, "PBE0-D3(BJ) against ωB97M-V": {"on_each_member's_sign": {"agree": 6, "disagree": 0}, "on_each_pair's_order": {"agree": 15, "disagree": 0}, "mean_difference": -0.383, "mean_absolute_difference_as_percent_of_the_mean_size": 7.4, "mean_absolute_difference_in_changes_between_members_as_percent_of_their_mean_size": 6.6}, "r²SCAN-D4 against ωB97M-V": {"on_each_member's_sign": {"agree": 6, "disagree": 0}, "on_each_pair's_order": {"agree": 15, "disagree": 0}, "mean_difference": 0.667, "mean_absolute_difference_as_percent_of_the_mean_size": 12.8, "mean_absolute_difference_in_changes_between_members_as_percent_of_their_mean_size": 4.7}, "LC-ωPBE-D3(BJ) against ωB97M-V": {"on_each_member's_sign": {"agree": 6, "disagree": 0}, "on_each_pair's_order": {"agree": 15, "disagree": 0}, "mean_difference": 0.0333, "mean_absolute_difference_as_percent_of_the_mean_size": 4.5, "mean_absolute_difference_in_changes_between_members_as_percent_of_their_mean_size": 4.3}, "CCSD(T) against ωB97M-V": {"on_each_member's_sign": {"agree": 6, "disagree": 0}, "on_each_pair's_order": {"agree": 13, "disagree": 0, "too_close_to_tell": 2}, "mean_difference": -0.867, "mean_absolute_difference_as_percent_of_the_mean_size": 16.7, "mean_absolute_difference_in_changes_between_members_as_percent_of_their_mean_size": 16.7}}}, {"quantity": "the product's shortest bond from the centre to that ligand, in Å", "methods_and_checks": ["B3LYP-D4 in C-PCM water, with no outer waters. Each species' form was chosen by ωB97M-V, allowing for outer waters, and so needn't be its lowest without them, or in another method."], "members": [{"member": "n = 1", "note": "In [TeOF(OH)₄]⁻.", "B3LYP-D4": 2.004}, {"member": "n = 2", "note": "In [TeOF₂(OH)₃]⁻.", "B3LYP-D4": 1.991}, {"member": "n = 3", "note": "In [TeOF₃(OH)₂]⁻.", "B3LYP-D4": 1.959}, {"member": "n = 4", "note": "In [TeOF₄(OH)]⁻.", "B3LYP-D4": 1.943}, {"member": "n = 5", "note": "In [TeOF₅]⁻.", "B3LYP-D4": 1.931}, {"member": "n = 6", "note": "In [TeF₆(OH)]⁻.", "B3LYP-D4": 1.914}]}]}